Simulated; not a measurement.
{"formula": "GaSiO3", "space_group": "P-31m", "property": "Seebeck coefficient against doping and temperature", "of": {"carriers": "electrons"}, "method": {"name": "Boltzmann equation at a constant relaxation time, on r²SCAN's bands with spin–orbit coupling", "program": "The DFT code and BoltzTraP2 26.3.1", "known_error": "In our only tests with gaps over 1 eV in r²SCAN, on three oxides and TiCoSb, whose gaps reach 2.2 eV, it fell short of all 14 measured coefficients, typically by a third."}, "notes": ["BoltzTraP2 interpolated the bands from 124 k-points that symmetry leaves distinct, and misses further points near the edges by about 1 meV.", "Each mass is that of one parabolic band with as many electrons and the same conductivity or Seebeck coefficient.", "The values without an axis are for grains of all orientations side by side.", "While one sign of carrier conducts, the coefficient depends on how the relaxation time changes with energy, and not on its length. The second set of values has scattering in proportion to the density of states, which in doped crystals missed measurements by more, nearly always falling short, and sometimes had the wrong sign.", "Doping only moves the Fermi level in the static crystal's bands, which is crude at 10²¹ per cm³. Phonon drag and polarons are left out, and whether the crystal can be so doped or so heated isn't calculated.", "The remaining notes are on the crystal's structure and ground state.", "The gap in r²SCAN is typically 20 to 30% too narrow, by our tests."], "values": {"net_doping_per_cm3": [1e+18, 1e+19, 1e+20, 1e+21], "seebeck_coefficient_microvolt_per_K": {"300 K": [-382, -194, -60, -54], "600 K": [-480, -286, -129, -96], "900 K": [-568, -373, -207, -127]}, "seebeck_coefficient_with_scattering_by_density_of_states_microvolt_per_K": {"300 K": [-331, -150, -32, 27], "600 K": [-420, -227, -61, 56], "900 K": [-478, -282, -102, 35]}, "seebeck_coefficient_by_axis_microvolt_per_K": {"a": {"300 K": [-382, -194, -60, -57], "600 K": [-481, -287, -131, -98], "900 K": [-570, -376, -210, -127]}, "c": {"300 K": [-382, -194, -60, -50], "600 K": [-479, -285, -127, -92], "900 K": [-565, -370, -203, -127]}}, "conductivity_over_relaxation_time_1e18_per_ohm_m_s": {"300 K": [0.066, 0.65, 5.9, 33], "600 K": [0.061, 0.61, 5.5, 31], "900 K": [0.051, 0.51, 4.5, 28]}, "conductivity_over_relaxation_time_by_axis_1e18_per_ohm_m_s": {"a": {"300 K": [0.056, 0.56, 5.1, 30], "600 K": [0.053, 0.52, 4.7, 28], "900 K": [0.044, 0.44, 3.9, 25]}, "c": {"300 K": [0.085, 0.84, 7.7, 39], "600 K": [0.079, 0.78, 7.0, 37], "900 K": [0.066, 0.65, 5.7, 33]}}, "fermi_level_above_the_conduction_band_bottom_eV": {"300 K": [-0.05, 0.02, 0.17, 0.42], "600 K": [-0.16, -0.03, 0.15, 0.39], "900 K": [-0.3, -0.12, 0.09, 0.35]}, "conductivity_mass_in_electron_masses": {"300 K": [0.43, 0.43, 0.47, 0.85], "600 K": [0.46, 0.46, 0.52, 0.92], "900 K": [0.55, 0.56, 0.62, 1.0]}, "seebeck_mass_in_electron_masses": {"300 K": [0.42, 0.42, 0.44, 1.8], "600 K": [0.45, 0.46, 0.54, 1.7], "900 K": [0.59, 0.61, 0.73, 1.6]}, "highest_power_factor_over_relaxation_time_1e10_W_per_m_K2_s": {"300 K": 9.6, "600 K": 28, "900 K": 44}, "doping_at_that_power_factor_per_cm3": {"300 K": 1e+21, "600 K": 1e+21, "900 K": 1e+21}, "seebeck_coefficient_at_that_power_factor_microvolt_per_K": {"300 K": -54, "600 K": -96, "900 K": -127}, "with_a_coefficient_of_at_least_100_microvolt_per_K": {"highest_power_factor_over_relaxation_time_1e10_W_per_m_K2_s": {"300 K": 2.7, "600 K": 25}, "doping_at_that_power_factor_per_cm3": {"300 K": 2e+19, "600 K": 7e+20}, "seebeck_coefficient_at_that_power_factor_microvolt_per_K": {"300 K": -136, "600 K": -100}}, "gap_of_these_bands_eV": 4.58}, "structure": {"cell": {"a": 4.656, "c": 6.083}, "sites": [["Ga", "2e", 0, 0, 0.3036], ["Si", "2c", "1/3", "2/3", 0], ["O", "6k", 0.3648, 0, 0.16]], "relaxed_in": "r²SCAN", "starting_structure": "a calculated one from the Alexandria database"}, "ground_state": {"method": "r²SCAN", "program": "dft", "energy_above_hull_meV_per_atom": 59, "magnetic_order": "none"}, "notes_on_the_results": {"notes": ["The bands have a gap of 4.58 eV, against a gap of 4.58 eV without spin–orbit coupling.", "Within 0.3 eV of their bottom, the conduction bands have minima at A (one valley). Valleys with a barrier of under 15 meV between them count as one.", "The highest power factor is sought among the dopings of 10¹⁷ to 10²¹ per cm³ that give the coefficient the carriers' own sign, and leave the Fermi level within 0.5 eV of the gap. At 300, 600 and 900 K it is still rising at one of those limits. At 300 and 600 K its coefficient is under 100 μV/K in size, so the carriers' own conduction of heat would leave a poor thermoelectric."]}, "run_times": {"this_property": ["r²SCAN+SOC single point with band energies, 3 runs (10 atoms, 81 k-points): from 7 s (bands at 40 k-points) to 10 s (bands at 50 k-points) on 16 vCPUs (AMD EPYC), summing to 25 s.", "BoltzTraP2, band interpolation and Boltzmann transport (10 atoms, 4 bands, 124 irreducible k-points): 4 s on 4 vCPUs (AMD EPYC).", "BoltzTraP2, band interpolation and search for valleys (10 atoms, 4 bands, 124 irreducible k-points): 2 s on 4 vCPUs (AMD EPYC).", "Together these used 7.1 vCPU-minutes."]}}